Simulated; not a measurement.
{"title": "H* + H* → H₂(g), with one atom from each of two neighbouring top atoms that aren't dimerised (GeH–H and GeH–H) on H-covered Si(001)-2×1, with its top two layers of Ge", "sort": "recombinative desorption", "process": "epitaxy on Si from the vapour, or its doping, pretreatment or contamination", "equation": "H* + H* → H₂(g)", "surface": "H-covered Si(001)-2×1, with its top two layers of Ge: rows of dimers, of which one in eight is opened into two units like those of the dihydride. Each dangling bond bears H. The site is two neighbouring top atoms that aren't dimerised (Ge and Ge), which each bear H. Each also has an outer H. In this step one atom leaves each of the two, so that they can dimerise. Both can instead leave one of them, which for H₂ on Si has a far lower barrier, so this needn't be the face's own. In the equation, * marks a group on the surface.", "series": [{"series": "recombinative desorption, as the top layers change (reaction: H* + H* → H₂(g); crystal: Si; face: (001)-2×1; cover of the other sites: H; site: two neighbouring top atoms that aren't dimerised)", "what_changes": "the top layers", "here": "with its top two layers of Ge, with one atom from each of two neighbouring top atoms that aren't dimerised (GeH–H and GeH–H)"}, {"series": "recombinative desorption, as the site changes (reaction: H* + H* → H₂(g); crystal: Si; face: (001)-2×1; cover of the other sites: H; top layers: with its top two layers of Ge)", "what_changes": "the site", "here": "with one atom from each of two neighbouring top atoms that aren't dimerised (GeH–H and GeH–H)"}, {"series": "recombinative desorption, as the reaction changes (crystal: Si; face: (001)-2×1; cover of the other sites: H; site: two neighbouring top atoms that aren't dimerised; top layers: with its top two layers of Ge)", "what_changes": "the reaction", "here": "H* + H* → H₂(g), with one atom from each of two neighbouring top atoms that aren't dimerised (GeH–H and GeH–H)"}], "method": {"slab": "The slab has 7 atomic layers, and was built at the bulk's r²SCAN+rVV10 lattice constants. Its lowest two layers are held, as is the underside's ending of H. The top's reconstruction and cover were chosen, and weren't tested against others. For this record DFT relaxed all but the 64 held atoms of the slab's 162 (Ge₃₂Si₈₀H₅₀), in a periodic cell of 15.37 by 15.37 Å at 90° (2.36 nm²) that is 30 Å high.", "dft": "Plane-wave PAW DFT in our DFT code, with a cutoff of 510 eV (around which the plane waves fade out), the single k-point (0.25, 0.25), Gaussian smearing of 0.02 eV and a dipole correction. Each gas is one molecule in a box, at the same cutoff. Structures were converged on r²SCAN+rVV10's own forces, to 0.03 eV/Å unless a doubt says otherwise, by our optimiser, in which a learned potential only chooses the next point. Each energy is then a single point with a search for lower electronic states, magnetic ones included. The values in HSE06-D3(BJ), rev-vdW-DF2 and RPBE are such single points on r²SCAN+rVV10's structures, and not those methods' own minima or saddles. RPBE has no dispersion term, so can put a state that dispersion binds, as it does a large adsorbed molecule, far too high.", "search": "Paths were searched with the potential PET-MAD (PET-MAD-S 1.6, learned from r²SCAN without spin), with D3(BJ) added. From 1 choice of reacting atoms it relaxed 95 poses with the bonds half made, tried to climb from 2 of them to saddles, and drove the bonds from 10 other starts, and found 11 paths, repeats included. 3 of the lowest paths were then tried in DFT. The record gives one that runs downhill from the gas if there is one, and otherwise the lowest, preferring those without side reactions. Each saddle has a negative curvature in DFT, and was followed down on both sides. A lower path, or another reaction altogether, may exist.", "clusters": "A value “on a cluster” is the slab's in HSE06-D3(BJ), plus the named method's less HSE06-D3(BJ)'s on H16Ge6Si3, which is cut from each structure around the reacting atoms, with H on its 12 cut bonds. A gas is its own cluster. Those runs are our DFT code's, all-electron and scalar-relativistic, with the functionals in x2c-TZVPPall with added diffuse functions, and with no counterpoise correction. Whatever the cluster leaves out, such as most of a molecule's binding by dispersion, stays the hybrid's. As a test of the cut, the change from r²SCAN+rVV10 to HSE06-D3(BJ) in the barrier differs by 0.00 eV between cluster and slab, or 0% of that value.", "zero_point_terms": "They are harmonic, from the vibrations of 10 atoms at and around the reacting bonds, with all the others held. Each is for r²SCAN+rVV10's own states, and needn't suit a method whose value is between others."}, "known_errors": ["This sort of step missed our check against measurements. Against 6 measured barriers to the desorption of H₂ from Si, Ge and diamond, and of HCl and HBr from Ge, with zero-point terms added and the lowest of our mechanisms for each, r²SCAN+rVV10 was off by 0.33 eV on average (15% of their mean size), and too high in 4. On the same structures the error was 0.34 eV (15%) in HSE06-D3(BJ), 0.43 eV (19%) in rev-vdW-DF2, 0.49 eV (21%) in RPBE. Of 8 differences over 0.3 eV between those cases, r²SCAN+rVV10 had the right sign in 8, and was off by 0.63 eV (39%) on average. Most of the references rest on desorption peaks with an assumed prefactor, and are uncertain by about 15%. The largest misses, on diamond, are each for one mechanism. ", "In 94 random steps of this kind, a second search with two to four times the tries found a path more than 0.1 eV lower, or one with no barrier, in 6, where barriers averaged 1.0 eV. Six slower ones hadn't ended, and neither search can find a mechanism that wasn't among its routes.", "On our structures, mostly of non-metals, VASP's single points repeated 133 of r²SCAN+rVV10's barriers to 0.008 eV on average (1% of their mean size), and 159 reaction energies to 0.012 eV (1%). A finer k-mesh moved such values by under 0.01 eV on average (under 1%), and by 0.17 eV at most.", "Energies are electronic ones, extrapolated to no smearing, with no zero-point, thermal or entropy terms and no spin–orbit coupling. They hold for this slab and coverage, and the slab's size wasn't varied for this case."], "reacting_bonds": {"site_and_mechanism": "the two groups join and leave", "bonds_to_form": ["H161–H162"], "bonds_to_break": ["Ge11–H161", "Ge12–H162"], "pairs_that_the_search_drew_together": ["Ge11–Ge12"]}, "outcome": "One saddle was found on the path.", "values": [{"quantity": "barrier", "definition": "The energy of the saddle less that of the surface before the step.", "eV": {"r²SCAN+rVV10": 2.19, "HSE06-D3(BJ)": 2.14, "rev-vdW-DF2": 1.81, "RPBE": 1.82, "ωB97M-V on a cluster": 2.19}, "agreement": "The slab's 3 methods with dispersion span 0.38 eV, or 17% of r²SCAN+rVV10's value.", "zero_point_term_to_add_eV": {"r²SCAN+rVV10": -0.09}}, {"quantity": "reverse barrier", "definition": "The energy of the saddle less that of the path's end.", "eV": {"r²SCAN+rVV10": 2.27, "HSE06-D3(BJ)": 2.22, "rev-vdW-DF2": 1.98, "RPBE": 2.14, "ωB97M-V on a cluster": 2.21}, "agreement": "The slab's 3 methods with dispersion span 0.29 eV, or 13% of r²SCAN+rVV10's value.", "zero_point_term_to_add_eV": {"r²SCAN+rVV10": 0.0}}, {"quantity": "reaction energy", "definition": "The energy of the products apart less that of the surface before the step. It's negative where the step releases energy. The surface after was relaxed from this path's end, and may not be in its lowest form.", "eV": {"r²SCAN+rVV10": -0.05, "HSE06-D3(BJ)": -0.01, "rev-vdW-DF2": -0.13, "RPBE": -0.35, "ωB97M-V on a cluster": 0.03}, "agreement": "The slab's 3 methods with dispersion agree on the sign, and span 0.12 eV. RPBE, without dispersion, has the same sign as r²SCAN+rVV10. ωB97M-V on a cluster has the opposite sign to r²SCAN+rVV10.", "zero_point_term_to_add_eV": {"r²SCAN+rVV10": -0.13}}, {"quantity": "reaction energy before anything leaves", "definition": "The energy of the path's end less that of the surface before the step.", "eV": {"r²SCAN+rVV10": -0.09, "HSE06-D3(BJ)": -0.07, "rev-vdW-DF2": -0.17, "RPBE": -0.32, "ωB97M-V on a cluster": -0.02}, "agreement": "The slab's 3 methods with dispersion agree on the sign, and span 0.10 eV. RPBE, without dispersion, has the same sign as r²SCAN+rVV10.", "zero_point_term_to_add_eV": {"r²SCAN+rVV10": -0.1}}, {"quantity": "desorption energy of what leaves", "definition": "The energy of the products apart less that of the path's end. It includes the surface's relaxation afterwards, and no barrier to it was searched for.", "eV": {"r²SCAN+rVV10": 0.03, "HSE06-D3(BJ)": 0.06, "rev-vdW-DF2": 0.04, "RPBE": -0.03, "ωB97M-V on a cluster": 0.05}, "agreement": "The slab's 3 methods with dispersion agree on the sign, and span 0.03 eV.", "zero_point_term_to_add_eV": {"r²SCAN+rVV10": -0.04}}], "rate_constants": {"about": "log₁₀ of rates in s⁻¹ over one saddle at one site, by harmonic transition-state theory. Each takes its method's energies, and r²SCAN+rVV10's quantum vibrations of the atoms that the zero-point terms cover, with those under 50 cm⁻¹ raised to that. The spread is that of the methods with dispersion. It isn't the whole error, since tunnelling, other paths, anharmonic motion and the other atoms' entropy are left out. None is given where a barrier is too low for the theory, or from a molecule that the method binds by under 3kT. They haven't been checked against measurements, and aren't rates of growth or etching.", "tables": [{"of": "From the surface before the step over the saddle.", "rates": [{"celsius": 400, "log10_per_second": {"r²SCAN+rVV10": -1.9, "HSE06-D3(BJ)": -1.5, "rev-vdW-DF2": 1.0, "RPBE": 0.9, "ωB97M-V on a cluster": -1.9}, "spread_in_decades": 2.9}, {"celsius": 600, "log10_per_second": {"r²SCAN+rVV10": 1.9, "HSE06-D3(BJ)": 2.2, "rev-vdW-DF2": 4.1, "RPBE": 4.0, "ωB97M-V on a cluster": 1.9}, "spread_in_decades": 2.2}, {"celsius": 800, "log10_per_second": {"r²SCAN+rVV10": 4.3, "HSE06-D3(BJ)": 4.5, "rev-vdW-DF2": 6.0, "RPBE": 6.0, "ωB97M-V on a cluster": 4.3}, "spread_in_decades": 1.7}, {"celsius": 1000, "log10_per_second": {"r²SCAN+rVV10": 5.9, "HSE06-D3(BJ)": 6.1, "rev-vdW-DF2": 7.4, "RPBE": 7.3, "ωB97M-V on a cluster": 5.9}, "spread_in_decades": 1.5}]}]}, "states": {"about": "All of these are r²SCAN+rVV10's, unless a key names another method. An atom's number is its place in the cell, and a bonded neighbour is any atom within about 1.3 times the sum of the covalent radii, which at a saddle can be a mere contact. Energies count from the surface before the step, with any arriving gas far away. An imaginary wavenumber is from DFT's curvature along a direction that the optimiser's model gave, so its size is a lower limit. Stiff vibrations are the harmonic ones above 1300 cm⁻¹, of the atoms around the reacting bonds alone. Bader's charges are left out where their basins were doubtful, and on a slab with covalent bonds between like atoms, where their signs can mislead. Löwdin's are on another scale, and are too positive by the electrons that their orbitals miss, as their mean shows. A slab's gap and edges are those of the whole thin slab at its k-points, surface states and underside included, so they aren't the material's own. Those points omit Γ, so they can overstate even the slab's gap, and serve only to compare states. Where a molecule has no bound empty level, its LUMO is a state of its box. The dipole is the whole cell's, and is positive where its positive end is on top.", "in_order": [{"state": "the surface before the step", "is": "a minimum", "energy_eV": 0.0, "lengths_Å": {"H161–H162": 2.18, "Ge11–H161": 1.53, "Ge12–H162": 1.53, "Ge11–Ge12": 4.17}, "stiff_vibrations_per_cm": [2087, 2088, 2106, 2121], "bonded_neighbours_Å": {"Ge11": "H161 1.53, H145 1.53, Ge27 2.40, Ge23 2.40", "Ge12": "H162 1.53, H146 1.53, Ge24 2.40, Ge28 2.40", "H161": "Ge11 1.53", "H162": "Ge12 1.53"}, "loewdin_charges_e": {"Ge11": 0.18, "Ge12": 0.18, "H161": -0.03, "H162": -0.03, "mean of all atoms": 0.04}, "gap_eV": {"r²SCAN+rVV10": 1.88, "HSE06-D3(BJ)": 2.31}, "band_edges_from_the_vacuum_eV": {"r²SCAN+rVV10": {"highest_filled": -5.08, "lowest_empty": -3.2}, "HSE06-D3(BJ)": {"highest_filled": -5.28, "lowest_empty": -2.97}}, "dipole_e_Å": 0.27}, {"state": "the path's start", "is": "a minimum", "energy_eV": 0.0, "lengths_Å": {"H161–H162": 2.16, "Ge11–H161": 1.53, "Ge12–H162": 1.53, "Ge11–Ge12": 4.17}}, {"state": "the saddle", "is": "a saddle", "energy_eV": 2.19, "lengths_Å": {"H161–H162": 0.77, "Ge11–H161": 2.25, "Ge12–H162": 2.69, "Ge11–Ge12": 3.84}, "angles_deg": {"Ge11–H161–H162": 82, "Ge12–H162–H161": 179}, "imaginary_wavenumber_per_cm": 355, "stiff_vibrations_per_cm": [1884, 2037, 3884], "bonded_neighbours_Å": {"Ge11": "H145 1.54, Ge27 2.38, Ge23 2.38", "Ge12": "H146 1.58, Ge24 2.45, Ge28 2.45", "H161": "H162 0.77", "H162": "H161 0.77"}, "loewdin_charges_e": {"Ge11": 0.39, "Ge12": -0.22, "H161": 0.06, "H162": 0.08, "mean of all atoms": 0.04}, "gap_eV": {"r²SCAN+rVV10": 1.03, "HSE06-D3(BJ)": 1.45}, "dipole_e_Å": 0.29}, {"state": "the path's end", "is": "a minimum", "energy_eV": -0.09, "lengths_Å": {"H161–H162": 0.74, "Ge11–H161": 3.89, "Ge12–H162": 3.55, "Ge11–Ge12": 2.48}, "stiff_vibrations_per_cm": [2061, 2068, 4405], "bonded_neighbours_Å": {"Ge11": "H145 1.53, Ge23 2.41, Ge27 2.41, Ge12 2.48", "Ge12": "H146 1.54, Ge24 2.41, Ge28 2.41, Ge11 2.48", "H161": "H162 0.74", "H162": "H161 0.74"}, "loewdin_charges_e": {"Ge11": 0.1, "Ge12": 0.1, "H161": 0.04, "H162": 0.03, "mean of all atoms": 0.04}, "gap_eV": {"r²SCAN+rVV10": 1.86, "HSE06-D3(BJ)": 2.29}, "dipole_e_Å": 0.28}, {"state": "the surface after the step", "is": "a minimum", "lengths_Å": {"Ge11–Ge12": 2.48}, "stiff_vibrations_per_cm": [2060, 2066], "bonded_neighbours_Å": {"Ge11": "H145 1.54, Ge23 2.41, Ge27 2.41, Ge12 2.48", "Ge12": "H146 1.54, Ge24 2.41, Ge28 2.41, Ge11 2.48"}, "loewdin_charges_e": {"Ge11": 0.1, "Ge12": 0.1, "mean of all atoms": 0.04}, "gap_eV": {"r²SCAN+rVV10": 1.86, "HSE06-D3(BJ)": 2.29}, "band_edges_from_the_vacuum_eV": {"r²SCAN+rVV10": {"highest_filled": -5.06, "lowest_empty": -3.2}, "HSE06-D3(BJ)": {"highest_filled": -5.26, "lowest_empty": -2.97}}, "dipole_e_Å": 0.27}, {"state": "the leaving gas", "is": "a molecule of H₂", "lengths_Å": {"H161–H162": 0.74}, "stiff_vibrations_per_cm": [4431], "bonded_neighbours_Å": {"H161": "H162 0.74", "H162": "H161 0.74"}, "loewdin_charges_e": {"H161": 0.04, "H162": 0.04, "mean of all atoms": 0.04}, "homo_lumo_gap_eV": {"r²SCAN+rVV10": 10.91, "HSE06-D3(BJ)": 11.49}}]}, "structures": {"about": "Positions in Å of the reacting groups and the atoms that hold them, with the vacuum along +z. The slab is periodic in its plane, so two bonded atoms may be printed a cell apart. The minima and saddles are r²SCAN+rVV10's.", "the path's start": "Ge11 7.52 7.69 15.23; Ge12 11.69 7.69 15.23; Ge23 7.73 5.76 13.81; Ge24 11.49 5.76 13.81; Ge27 7.73 9.61 13.81; Ge28 11.49 9.61 13.81; H145 6.11 7.69 15.84; H146 13.09 7.69 15.85; H161 8.52 7.69 16.38; H162 10.68 7.69 16.38", "the saddle": "Ge11 7.35 7.69 14.90; Ge12 11.14 7.69 15.53; Ge23 7.77 5.65 13.75; Ge24 11.48 5.91 13.88; Ge27 7.77 9.73 13.74; Ge28 11.48 9.46 13.88; H145 6.11 7.69 15.82; H146 12.65 7.69 15.99; H161 8.02 7.76 17.04; H162 8.72 7.75 16.71", "the path's end": "Ge11 8.37 7.68 15.13; Ge12 10.85 7.68 15.12; Ge23 7.77 5.77 13.80; Ge24 11.45 5.77 13.80; Ge27 7.77 9.61 13.80; Ge28 11.45 9.61 13.80; H145 7.77 7.68 16.54; H146 11.45 7.68 16.54; H161 9.31 9.63 18.36; H162 9.97 9.55 18.02"}, "run_times": ["relaxations with the learned potential PET-MAD and D3(BJ) (162 atoms): 20 s on 8 vCPUs (AMD EPYC).", "search for the step's paths with the learned potential PET-MAD and D3(BJ) (162 atoms): 3,330 s on 16 vCPUs (AMD EPYC).", "r²SCAN+rVV10 relaxation in our DFT code, with the learned potential PET-MAD choosing the steps, 2 runs (160 to 162 atoms): 107 to 122 s each on 16 vCPUs (AMD EPYC).", "r²SCAN+rVV10 single point in our DFT code, with a search for lower electronic states, 6 runs (160 to 162 atoms): 177 to 605 s each on 16 vCPUs (AMD EPYC).", "r²SCAN+rVV10 search for saddles and their ends in our DFT code, with the learned potential PET-MAD choosing the steps (162 atoms): 5,848 s on 16 vCPUs (AMD EPYC).", "r²SCAN+rVV10 relaxation of a molecule in our DFT code, with the learned potential PET-MAD choosing the steps (2 atoms): 24 s on 8 vCPUs (AMD EPYC).", "r²SCAN+rVV10 single point of a molecule in our DFT code, with a search for lower electronic states (2 atoms): 26 s on 8 vCPUs (AMD EPYC).", "rev-vdW-DF2 single point of a molecule in our DFT code, with a search for lower electronic states (2 atoms): 16 s on 8 vCPUs (AMD EPYC).", "RPBE single point of a molecule in our DFT code, with a search for lower electronic states (2 atoms): 10 s on 8 vCPUs (AMD EPYC).", "HSE06-D3(BJ) single point of a molecule in our DFT code, with a search for lower electronic states (2 atoms): 16 s on 8 vCPUs (AMD EPYC).", "rev-vdW-DF2 single point in our DFT code, with a search for lower electronic states (162 atoms): 148 s on 16 vCPUs (AMD EPYC).", "RPBE single point in our DFT code, with a search for lower electronic states (162 atoms): 225 s on 16 vCPUs (Intel Xeon).", "HSE06-D3(BJ) single point in our DFT code, with a search for lower electronic states (162 atoms): 28 s on one H200.", "rev-vdW-DF2 single points on 3 structures in our DFT code, with a search for lower electronic states (162 atoms): 388 s on 16 vCPUs (AMD EPYC).", "RPBE single points on 3 structures in our DFT code, with a search for lower electronic states (162 atoms): 238 s on 16 vCPUs (AMD EPYC).", "HSE06-D3(BJ) single points on 3 structures in our DFT code, with a search for lower electronic states (162 atoms): 73 s on one H200.", "r²SCAN+rVV10 force constants by finite differences in our DFT code, 4 runs (160 to 162 atoms): 1,255 to 2,598 s each on 16 vCPUs (AMD EPYC, Intel Xeon).", "r²SCAN+rVV10 force constants by finite differences in our DFT code (2 atoms): 26 s on 8 vCPUs (AMD EPYC).", "single points of a molecule or a capped cluster in HSE06-D3(BJ), ωB97M-V, r²SCAN+rVV10, in a triple-zeta basis, in our DFT code, 5 runs (2 to 25 atoms): 5 to 86 s each on 8 vCPUs (Intel Xeon)."]}